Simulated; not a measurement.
{"material": "amorphous SiO₂/largely crystalline HfO₂ with an oxide layer of Eu, at 3.6×10¹⁴ cations/cm²", "family": "thinner and thicker dipole layers between amorphous silica and largely crystalline hafnia", "design": {"dopant": "Eu", "codopant": null, "share": 50, "cations": 4}, "added_cations_1e14_per_cm2": {"Eu": 3.63}, "method": "Learned potentials made this structure. NEP89 quenched the two films, and PET-MAD relaxed them, and then, with every mass set to 25 u, melted the middle of the stack at 5000 K, held it at 3200 K for 4.5 ps, cooled it to 1400 K in 9 ps and then to 100 K, and relaxed it. r²SCAN in VASP at 420 eV (PAW, Γ point, dipole correction) then relaxed it for up to 12 steps, towards 0.12 eV/Å. Atoms tagged 0 stayed where the potentials put them, and those tagged 2 moved as one body. A threshold shift is the vacuum step of a blank, which is the same stack with a layer of HfO₂, less this stack's. The learned potential is poor for open 4f shells, so it melted Y in place of Eu, and only the DFT relaxation tells the two apart. There Eu is trivalent, with its 4f electrons held in the core, so their levels are left out of the gap. Our DFT code has no PAW file of Eu, Gd or Yb with 4f in the core, so VASP calculated these cells. The undoped ones are our DFT code's. The blank's layer has as many cations as this one. What HSE06 adds to the blank is taken from a blank with eight. No cell was tested for whether bonds still join the silica to the hafnia.", "check_against_measurements": "At this dose the method failed its check. With La, Al and Y, mean shifts from the blank were 0.165 V off, where predicting no shift gives 0.166, though the three came out in the measured order. From the stack with no layer, which wasn't the check's zero, they were 0.05 V off. The measured values were interpolated or scaled from other doses, and the other elements and quantities are unchecked at this one. No measured shift was compared for Eu.", "limits": "There is no silicon channel, gate metal or fixed charge, and the layer was put at the interface by hand. The potentials have no explicit long-range electrostatics. PET-MAD's energies favour large dipoles more than r²SCAN's do, so it probably exaggerates differences between layers. The slab's free faces can set its gap. The melt's height is fixed by an assumed volume for each oxide, which the added thickness mostly repeats.", "note": "This is one small glass. Its step scatters from glass to glass by 0.6 to 1.2 V, depending on the layer, so only the mean of many is a prediction. A state's shares are of its weight inside VASP's PAW spheres, and another division would give other shares.", "zero_of_the_shifts": "The blank only adds HfO₂ to HfO₂, which should shift nothing, yet its vacuum step lies 0.21 ± 0.05 V from that of the stack with no layer, for an unknown cause. So the zero of these shifts is unsure by about that much, and those from the blank were mostly more negative than the measured ones.", "threshold_shift_of_all_cells_V": {"mean": -0.26, "standard_error": 0.078, "cells": 127, "mean_from_the_stack_with_no_layer": -0.049}, "r2SCAN": {"vacuum_step_hafnia_less_silica_eV": -1.088, "slab_gap_eV": 4.251, "highest_filled_state_shares": {"O": 0.93, "Si": 0.0, "Hf": 0.07, "Eu": 0.0}, "lowest_empty_state_shares": {"O": 0.12, "Si": 0.0, "Hf": 0.88, "Eu": 0.0}, "threshold_shift_V": -0.699, "largest_force_left_eV_per_angstrom": 0.111, "dopants": {"Eu": {"effective_coordination_number": 5.01, "oxygen_bond_angstrom": 2.304, "share_of_its_oxygens_on_Si": 0.69, "share_of_its_oxygens_on_Hf": 0.44}}, "Si_O_Si_bridges": 40, "oxygens_on_one_Si": 16, "O_O_bonds": 0}, "structure_from_the_learned_potentials": {"cell_angstrom": [10.5, 10.5, 28.0], "elements": "O O O O O Si Si O Si Si Si Si O O O O O O Si O O O Si O Si Si O Si Si O O O O O O Si O O O O Si O O O O Si Si Si O O O Si Si Si O O O O O O O Si O O O Si O O Si Si O O Hf O O O Hf Hf O O O O Hf O O Hf O O Hf O Hf O O O Hf O O O O O Hf Hf O O O O O O O Hf O O O O O O O Hf Hf Hf Hf O O O O O Hf O O Hf Hf O O Hf Hf O O Hf Hf O Hf Hf O O O Eu Eu O Eu O Eu O O O", "tags": "0001110111010010110000111011001110100011000101001010110000100111100011111221121121211121112222111222211222222112111211222111222222121121121112211111111111", "positions_angstrom": [[0.65, 7.372, 8.614], [7.923, 1.244, 8.843], [8.606, 9.774, 5.83], [2.244, 3.9, 14.255], [2.594, 9.884, 10.974], [7.459, 7.024, 10.0], [7.054, 9.508, 6.272], [6.643, 8.368, 10.329], [8.255, 2.824, 9.199], [6.073, 4.351, 10.956], [3.577, 5.791, 7.205], [4.996, 9.449, 13.766], [9.646, 9.429, 8.137], [1.666, 3.479, 5.278], [9.029, 7.464, 10.124], [0.365, 2.667, 7.376], [0.253, 3.359, 12.484], [2.821, 6.272, 11.162], [6.63, 6.561, 7.008], [2.725, 1.775, 6.899], [2.504, 6.864, 6.605], [7.392, 6.573, 8.452], [3.335, 4.086, 15.481], [0.777, 0.225, 14.453], [6.159, 4.54, 15.54], [6.426, 0.661, 8.58], [5.707, 0.307, 10.001], [0.53, 2.967, 10.936], [10.016, 9.482, 6.569], [9.395, 3.806, 5.505], [9.666, 3.065, 10.019], [6.843, 5.81, 10.872], [5.034, 9.207, 12.122], [0.58, 0.2, 6.386], [7.369, 10.449, 12.021], [1.262, 1.297, 7.389], [8.175, 3.65, 7.818], [7.003, 2.709, 5.579], [6.988, 3.322, 10.063], [4.544, 4.41, 10.368], [0.353, 3.848, 6.229], [1.536, 0.612, 8.818], [5.041, 6.431, 7.296], [5.04, 0.547, 14.086], [3.737, 4.37, 6.459], [10.224, 7.064, 13.364], [5.783, 1.675, 5.888], [3.136, 2.977, 5.894], [7.18, 5.667, 15.038], [4.432, 2.27, 5.161], [3.727, 2.596, 16.096], [7.929, 3.869, 6.231], [3.019, 5.011, 10.203], [1.345, 0.068, 10.312], [6.676, 9.743, 7.845], [6.801, 7.912, 6.103], [5.627, 1.62, 7.522], [6.175, 0.134, 5.446], [3.47, 9.041, 14.15], [0.434, 5.36, 6.846], [0.163, 8.031, 6.153], [10.078, 8.386, 9.312], [0.123, 9.449, 10.436], [6.073, 3.707, 12.409], [9.933, 6.842, 14.954], [0.928, 6.899, 7.059], [2.892, 5.455, 8.636], [7.207, 5.324, 6.121], [6.245, 9.71, 11.111], [0.769, 4.292, 13.685], [1.83, 3.808, 10.412], [0.67, 5.777, 13.034], [8.798, 2.7, 15.532], [1.466, 0.166, 20.826], [10.21, 8.271, 22.836], [6.762, 6.665, 19.235], [8.272, 7.987, 18.693], [3.213, 1.582, 21.31], [6.129, 8.544, 14.449], [1.468, 0.449, 16.876], [6.714, 0.213, 22.781], [0.994, 8.331, 16.659], [10.211, 6.831, 21.313], [4.702, 4.665, 14.815], [6.8, 3.036, 15.215], [8.33, 0.674, 18.579], [4.961, 7.946, 21.023], [0.656, 5.802, 17.813], [1.478, 7.791, 18.447], [4.874, 7.799, 17.78], [4.962, 9.419, 22.411], [8.473, 5.417, 20.827], [3.212, 0.213, 22.783], [8.459, 7.943, 21.025], [1.549, 0.967, 18.72], [2.684, 9.391, 18.807], [8.337, 7.149, 16.895], [6.708, 8.272, 22.839], [4.962, 2.697, 21.019], [6.714, 5.462, 22.782], [4.962, 4.168, 22.41], [9.683, 5.613, 16.54], [6.936, 9.549, 18.784], [10.215, 5.462, 22.786], [3.212, 5.464, 22.784], [3.213, 8.273, 22.837], [8.473, 0.166, 20.827], [1.464, 5.416, 20.827], [10.214, 0.211, 22.784], [7.818, 7.585, 14.76], [10.111, 1.35, 19.254], [8.462, 2.694, 21.024], [1.394, 2.865, 18.118], [3.042, 6.54, 19.134], [2.825, 5.028, 16.673], [1.462, 7.944, 21.026], [8.97, 1.122, 16.671], [2.072, 4.571, 18.556], [3.211, 6.833, 21.312], [6.71, 6.833, 21.313], [1.462, 9.418, 22.412], [0.584, 8.345, 12.919], [6.585, 1.78, 18.9], [10.249, 4.128, 14.966], [4.967, 0.17, 20.826], [10.214, 3.022, 22.834], [8.463, 9.417, 22.412], [6.71, 3.023, 22.836], [1.465, 2.694, 21.023], [1.465, 4.168, 22.411], [10.366, 9.878, 16.086], [3.214, 3.022, 22.836], [4.635, 0.375, 17.169], [5.035, 5.927, 18.52], [6.711, 1.584, 21.311], [10.167, 7.496, 19.298], [9.389, 9.551, 17.963], [8.466, 4.168, 22.411], [4.758, 9.56, 18.625], [3.455, 1.496, 19.201], [4.838, 2.372, 17.962], [10.214, 1.581, 21.31], [4.963, 5.418, 20.825], [4.014, 4.031, 18.82], [5.809, 4.543, 17.156], [2.675, 8.149, 12.179], [6.611, 1.841, 13.196], [0.743, 1.334, 11.165], [2.984, 0.504, 15.306], [8.695, 4.036, 17.029], [9.686, 10.333, 12.944], [8.664, 7.294, 12.929], [8.696, 1.696, 13.772], [8.896, 9.362, 14.791]]}, "structure_after_r2SCAN": {"cell_angstrom": [10.5, 10.5, 28.0], "elements": "O O O O O Si Si O Si Si Si Si O O O O O O Si O O O Si O Si Si O Si Si O O O O O O Si O O O O Si O O O O Si Si Si O O O Si Si Si O O O O O O O Si O O O Si O O Si Si O O Hf O O O Hf Hf O O O O Hf O O Hf O O Hf O Hf O O O Hf O O O O O Hf Hf O O O O O O O Hf O O O O O O O Hf Hf Hf Hf O O O O O Hf O O Hf Hf O O Hf Hf O O Hf Hf O Hf Hf O O O Eu Eu O Eu O Eu O O O", "tags": "0001110111010010110000111011001110100011000101001010110000100111100011111221121121211121112222111222211222222112111211222111222222121121121112211111111111", "positions_angstrom": [[0.65, 7.372, 8.614], [7.923, 1.244, 8.843], [8.606, 9.774, 5.83], [2.139, 4.107, 14.285], [2.629, 9.902, 10.98], [7.455, 7.063, 9.992], [7.054, 9.508, 6.272], [6.637, 8.402, 10.344], [8.265, 2.827, 9.207], [6.071, 4.396, 10.933], [3.577, 5.791, 7.205], [4.924, 9.543, 13.804], [9.646, 9.429, 8.137], [1.666, 3.479, 5.278], [9.026, 7.493, 10.118], [0.365, 2.667, 7.376], [0.275, 3.394, 12.477], [2.856, 6.193, 11.191], [6.63, 6.561, 7.008], [2.725, 1.775, 6.899], [2.504, 6.864, 6.605], [7.392, 6.573, 8.452], [3.24, 4.295, 15.499], [0.663, 0.349, 14.496], [6.058, 4.705, 15.547], [6.426, 0.661, 8.58], [5.688, 0.322, 9.994], [0.549, 2.972, 10.936], [10.016, 9.482, 6.569], [9.395, 3.806, 5.505], [9.69, 3.049, 10.006], [6.841, 5.843, 10.842], [5.032, 9.267, 12.164], [0.58, 0.2, 6.386], [7.35, 10.51, 12.005], [1.262, 1.297, 7.389], [8.175, 3.65, 7.818], [7.003, 2.709, 5.579], [7.038, 3.316, 10.14], [4.579, 4.379, 10.262], [0.353, 3.848, 6.229], [1.536, 0.612, 8.818], [5.041, 6.431, 7.296], [4.961, 0.639, 14.107], [3.737, 4.37, 6.459], [10.121, 7.175, 13.348], [5.783, 1.675, 5.888], [3.136, 2.977, 5.894], [7.126, 5.794, 15.038], [4.432, 2.27, 5.161], [3.613, 2.801, 16.116], [7.929, 3.869, 6.231], [3.044, 4.969, 10.185], [1.375, 0.078, 10.319], [6.676, 9.743, 7.845], [6.801, 7.912, 6.103], [5.627, 1.62, 7.522], [6.175, 0.134, 5.446], [3.398, 9.125, 14.17], [0.434, 5.36, 6.846], [0.163, 8.031, 6.153], [10.091, 8.396, 9.313], [0.169, 9.445, 10.425], [5.991, 3.872, 12.425], [9.845, 6.954, 14.937], [0.928, 6.899, 7.059], [2.892, 5.455, 8.636], [7.207, 5.324, 6.121], [6.225, 9.744, 11.125], [0.659, 4.4, 13.676], [1.862, 3.769, 10.391], [0.513, 5.862, 12.975], [8.664, 2.851, 15.547], [1.232, 0.378, 20.796], [9.977, 8.484, 22.806], [6.532, 6.878, 19.214], [8.069, 8.151, 18.672], [2.98, 1.795, 21.28], [6.041, 8.653, 14.528], [1.259, 0.666, 16.909], [6.481, 0.425, 22.751], [0.807, 8.558, 16.694], [9.978, 7.043, 21.283], [4.606, 4.86, 14.808], [6.685, 3.192, 15.236], [8.118, 0.836, 18.586], [4.728, 8.158, 20.992], [0.532, 6.01, 17.749], [1.268, 7.985, 18.466], [4.639, 7.994, 17.786], [4.729, 9.631, 22.381], [8.24, 5.63, 20.797], [2.979, 0.426, 22.752], [8.226, 8.156, 20.995], [1.314, 1.22, 18.722], [2.489, 9.574, 18.822], [8.222, 7.316, 16.877], [6.475, 8.484, 22.809], [4.729, 2.909, 20.989], [6.48, 5.674, 22.752], [4.729, 4.381, 22.38], [9.54, 5.759, 16.524], [6.734, 9.714, 18.771], [9.982, 5.675, 22.756], [2.979, 5.676, 22.754], [2.98, 8.486, 22.807], [8.24, 0.378, 20.797], [1.231, 5.628, 20.797], [9.981, 0.424, 22.754], [7.739, 7.723, 14.77], [9.882, 1.572, 19.239], [8.23, 2.907, 20.994], [1.199, 3.097, 18.084], [2.833, 6.736, 19.131], [2.752, 5.256, 16.691], [1.228, 8.156, 20.996], [8.776, 1.266, 16.678], [1.898, 4.785, 18.543], [2.978, 7.046, 21.281], [6.477, 7.045, 21.283], [1.23, 9.631, 22.382], [0.527, 8.432, 12.928], [6.371, 1.947, 18.914], [10.114, 4.249, 14.934], [4.734, 0.382, 20.796], [9.981, 3.234, 22.804], [8.23, 9.63, 22.382], [6.478, 3.235, 22.805], [1.232, 2.906, 20.992], [1.232, 4.38, 22.381], [10.183, 10.088, 16.135], [2.982, 3.234, 22.806], [4.44, 0.56, 17.226], [4.823, 6.118, 18.486], [6.478, 1.797, 21.281], [9.939, 7.607, 19.273], [9.205, 9.724, 18.015], [8.233, 4.38, 22.381], [4.549, 9.728, 18.665], [3.215, 1.722, 19.198], [4.631, 2.549, 17.992], [9.981, 1.793, 21.28], [4.73, 5.631, 20.795], [3.825, 4.229, 18.807], [5.678, 4.761, 17.155], [2.643, 8.115, 12.212], [6.524, 1.951, 13.166], [0.762, 1.34, 11.177], [2.848, 0.631, 15.337], [8.598, 4.172, 17.033], [9.623, 10.436, 12.917], [8.568, 7.456, 12.923], [8.624, 1.844, 13.796], [8.79, 9.484, 14.814]]}, "run_times": ["melt and quench of 2 cells with the learned potential PET-MAD, 64 runs (154 atoms): 1,886 to 5,614 s each on 4 vCPUs (AMD EPYC, Intel Xeon).", "r²SCAN relaxation in VASP, 127 runs (154 atoms): 874 to 3,984 s each on 16 vCPUs (AMD EPYC, Intel Xeon).", "HSE06 single point in VASP, 4 runs (154 atoms): 1,485 to 1,872 s each on 16 vCPUs (AMD EPYC, Intel Xeon)."]}